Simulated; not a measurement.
{"formula": "Fe3Al2Si3", "space_group": "P-1", "property": "Seebeck coefficient against doping and temperature", "of": {"carriers": "holes"}, "method": {"name": "Boltzmann equation at a constant relaxation time, on HSE06's bands with spin–orbit coupling, as our own script fitted them to its levels and r²SCAN's", "program": "The DFT code and BoltzTraP2 26.3.1", "known_error": "In our tests on 16 doped crystals with gaps under 1 eV in r²SCAN, it missed 66 measured coefficients by 20 μV/K in the median, and nine in ten by under 70."}, "notes": ["BoltzTraP2 interpolated the bands from 536 k-points that symmetry leaves distinct, and misses further points near the edges by about 1 meV.", "In an intermetallic compound of a transition metal, HSE06 can make the gap far too wide.", "Each mass is that of one parabolic band with as many holes and the same conductivity or Seebeck coefficient. Those are of the holes alone, and count the undoped crystal's own among them.", "The values without an axis are for grains of all orientations side by side. In so low a symmetry the axes are the conductivity's principal ones, which are found anew at each doping and temperature.", "While one sign of carrier conducts, the coefficient depends on how the relaxation time changes with energy, and not on its length. The second set of values has scattering in proportion to the density of states, which in doped crystals missed measurements by more, nearly always falling short, and sometimes had the wrong sign.", "The highest power factor is sought among the dopings of 10¹⁷ to 10²¹ per cm³ that give the coefficient the carriers' own sign, and leave the Fermi level within 0.5 eV of the gap.", "Doping only moves the Fermi level in the static crystal's bands, which is crude at 10²¹ per cm³. Phonon drag and polarons are left out, and whether the crystal can be so doped or so heated isn't calculated.", "The remaining notes are on the crystal's structure and ground state.", "In an intermetallic compound, boride, carbide or silicide of a transition metal, the gap in r²SCAN can be too wide as well as too narrow."], "caution": "Some of these results are doubtful; see the notes after them.", "values": {"net_doping_per_cm3": [1e+18, 1e+19, 1e+20, 1e+21], "seebeck_coefficient_microvolt_per_K": {"300 K": [490, 296, 133, 33], "600 K": [591, 394, 205, 66], "900 K": [532, 446, 257, 97]}, "seebeck_coefficient_with_scattering_by_density_of_states_microvolt_per_K": {"300 K": [418, 227, 90, -3], "600 K": [524, 328, 148, 6], "900 K": [523, 380, 190, 26]}, "seebeck_coefficient_by_axis_microvolt_per_K": {"best conducting": {"300 K": [494, 301, 135, 22], "600 K": [588, 391, 201, 48], "900 K": [559, 436, 244, 76]}, "second": {"300 K": [488, 294, 132, 44], "600 K": [592, 395, 208, 82], "900 K": [534, 454, 265, 114]}, "third": {"300 K": [474, 281, 125, 46], "600 K": [597, 401, 221, 88], "900 K": [432, 468, 286, 121]}}, "conductivity_over_relaxation_time_1e18_per_ohm_m_s": {"300 K": [0.05, 0.49, 4.5, 31], "600 K": [0.043, 0.43, 4.1, 29], "900 K": [0.071, 0.38, 3.6, 26]}, "conductivity_over_relaxation_time_by_axis_1e18_per_ohm_m_s": {"best conducting": {"300 K": [0.082, 0.81, 7.6, 47], "600 K": [0.072, 0.72, 6.9, 43], "900 K": [0.11, 0.61, 5.7, 37]}, "second": {"300 K": [0.048, 0.47, 4.2, 31], "600 K": [0.041, 0.41, 3.9, 30], "900 K": [0.069, 0.36, 3.5, 28]}, "third": {"300 K": [0.02, 0.19, 1.5, 15], "600 K": [0.016, 0.16, 1.5, 14], "900 K": [0.032, 0.15, 1.5, 13]}}, "undoped_seebeck_coefficient_microvolt_per_K": {"600 K": 722, "900 K": 497}, "undoped_seebeck_coefficient_with_scattering_by_density_of_states_microvolt_per_K": {"600 K": 830, "900 K": 553}, "undoped_seebeck_coefficient_by_axis_microvolt_per_K": {"best conducting": {"600 K": 832, "900 K": 562}, "second": {"600 K": 700, "900 K": 490}, "third": {"600 K": 388, "900 K": 303}}, "undoped_conductivity_over_relaxation_time_1e18_per_ohm_m_s": {"600 K": 0.0012, "900 K": 0.05}, "undoped_conductivity_over_relaxation_time_by_axis_1e18_per_ohm_m_s": {"best conducting": {"600 K": 0.0019, "900 K": 0.078}, "second": {"600 K": 0.0012, "900 K": 0.049}, "third": {"600 K": 0.00056, "900 K": 0.024}}, "undoped_carriers_of_each_sign_per_cm3": {"600 K": 2.6e+16, "900 K": 1.2e+18}, "fermi_level_below_the_valence_band_top_eV": {"300 K": [-0.08, -0.02, 0.07, 0.28], "600 K": [-0.22, -0.1, 0.03, 0.27], "900 K": [-0.35, -0.21, -0.02, 0.24]}, "conductivity_mass_in_electron_masses": {"300 K": [0.57, 0.58, 0.63, 0.91], "600 K": [0.65, 0.66, 0.69, 0.98], "900 K": [0.76, 0.76, 0.79, 1.1]}, "seebeck_mass_in_electron_masses": {"300 K": [0.97, 0.99, 1.1, 1.1], "600 K": [1.1, 1.1, 1.1, 1.1], "900 K": [1.1, 1.1, 1.1, 1.2]}, "highest_power_factor_over_relaxation_time_1e10_W_per_m_K2_s": {"300 K": 7.9, "600 K": 19, "900 K": 29}, "doping_at_that_power_factor_per_cm3": {"300 K": 1e+20, "600 K": 2e+20, "900 K": 4e+20}, "seebeck_coefficient_at_that_power_factor_microvolt_per_K": {"300 K": 128, "600 K": 152, "900 K": 160}, "gap_of_these_bands_eV": 1.0}, "structure": {"cell": {"a": 4.561, "b": 6.27, "c": 7.392, "alpha": 101.85, "beta": 106.78, "gamma": 100.58}, "sites": [["Fe", "2i", 0.0393, 0.2914, 0.4143], ["Fe", "2i", 0.1345, 0.3181, 0.0569], ["Fe", "2i", 0.3645, 0.028, 0.2328], ["Al", "2i", 0.0503, 0.6443, 0.272], ["Al", "2i", 0.4135, 0.6749, 0.0512], ["Si", "2i", 0.1802, 0.9771, 0.8876], ["Si", "2i", 0.2752, 0.0411, 0.5322], ["Si", "2i", 0.4582, 0.587, 0.6521]], "relaxed_in": "r²SCAN", "starting_structure": "a measured one from the Crystallography Open Database"}, "ground_state": {"method": "r²SCAN", "program": "dft", "energy_above_hull_meV_per_atom": 0, "magnetic_order": "none"}, "notes_on_the_results": {"notes": ["The bands are r²SCAN's, corrected by a fit to HSE06's own levels at 68 k-points. Near the edges the fit misses a point that is left out of it by about 20 meV, on average.", "The bands have a gap of 1.00 eV, against a gap of 0.41 eV in r²SCAN with spin–orbit coupling. HSE06 was made self-consistent on a thin k-mesh, which can widen a narrow gap by about 0.05 eV.", "Within 0.3 eV of their top, the valence bands have maxima at a point near k = (−0.36, 0.37, 0.03) (2 valleys) and at the zone-boundary point k = (0, 0.5, 0) (one valley, 0.16 eV lower). Here k is in the reciprocal axes of the conventional cell. Near the conduction band's bottom the fit misses one of HSE06's own levels by 86 meV. Valleys with a barrier of under 15 meV between them count as one.", "The undoped crystal's own electrons and holes change the coefficient by 10 μV/K or more up to 10¹⁸ per cm³ at 900 K, and the second set's often at heavier doping and lower temperature too. Those values hang on the gap, and on giving electrons and holes the same relaxation time.", "The undoped values hang on the gap, and the coefficient above all on the assumption that electrons and holes have the same relaxation time. At 600 K they hold only for a perfect crystal, since a real one's defects can outnumber so few carriers. At 600 K the coefficient can be tens of μV/K off, since the sums count no state over 18 kT from the Fermi level. At 300 K the gap is too wide for the sums to give them."]}, "run_times": {"this_property": ["r²SCAN+SOC single point with band energies, 9 runs (16 atoms, 112 k-points): from 62 s (bands at 14 k-points) to 4.2 min (bands at 99 k-points) on 16 vCPUs, summing to 20 min.", "Gaussian-process model of a hybrid's correction to the bands, 5 runs: 3 to 4 s each on 4 vCPUs (Intel Xeon), summing to 17 s.", "HSE06+SOC single point with band energies, 4 runs (16 atoms, 24 k-points, light settings): from 6.9 min (bands at 12 k-points) to 25 min (bands at 18 k-points) on 16 vCPUs, summing to 62 min.", "BoltzTraP2, band interpolation and Boltzmann transport (16 atoms, 10 bands, 536 irreducible k-points): 11 s on 4 vCPUs (Intel Xeon).", "BoltzTraP2, band interpolation and search for valleys (16 atoms, 10 bands, 536 irreducible k-points): 7 s on 4 vCPUs (Intel Xeon).", "Together these used 22 vCPU-hours."]}}